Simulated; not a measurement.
{"step": "CH2CH* → C2H2* + H*", "face": "γ-TiAl(110)", "about": "Part of a network of reactions for the thermal atomic layer deposition of TiAl on itself. The slab was cut from the crystal at rev-vdW-DF2's lattice (a = 2.808, c = 4.064 Å), and is 8.4 Å thick, with its lowest 57% of atoms held and Al outermost. Its indices are those of the usual four-atom cell, whose a is √2 times that one. In rev-vdW-DF2 it had the lowest surface energy, by only 1 to 3%, of 8 endings of 5 low-index faces that aren't polar, each in its smallest cell, at chemical potentials midway between those of the film's equilibria with its two neighbouring solids. In rev-vdW-DF2's tests of this slab with Cl, CO and an adatom, a finer k-mesh than the energies' moved an energy of adsorption by up to 0.02 eV (1.3%), a wider cell (where the site was the same) by 0.02 eV (1.4%), and more held layers by 0.09 eV (6.0%), where the percentages are of those energies' mean size. The film is taken to be this form of the crystal, though it may grow in another, or be amorphous. The clean slab has no moment in rev-vdW-DF2, but r²SCAN+rVV10 has a magnetic state that is 5 meV an atom lower, which isn't used.", "method": "Plane-wave PAW DFT in our DFT code. rev-vdW-DF2 made the structures and vibrations, from starts that learned potentials proposed, and r²SCAN+rVV10, optB88-vdW and RPBE are single points on those structures. optB88-vdW is close kin to rev-vdW-DF2, so their agreement shows little, and RPBE has no dispersion, so it binds large fragments too weakly. A star marks what is adsorbed. Each fragment is alone in its cell on a clean face, where a film that grows is crowded and rough. Energies are electronic, with no zero-point energy unless they say so. The slab is Al48Ti36, with its lowest 48 atoms held, in a cell of 1.37 nm² by 25 Å, with a dipole correction. Its k-mesh is 2×2 shifted for structures and 3×3 for energies, which are extrapolated from a Gaussian smearing of 0.2 eV. Each energy had a search for lower electronic states. rev-vdW-DF2's also tested for a magnet, and the other methods have spin only where it found one. Wavenumbers are with the slab held still, so by the reduced mass the stretch of a bond to one of its atoms is too low, by up to about half where that atom is much the lighter. Reactants and products are each at their lowest found, and apart, from runs that aren't among those timed here. Atoms count as bonded within 1.22 times the sum of their covalent radii plus 0.1 Å, and hollows of different stacking aren't told apart.", "search": "The learned potential PET-MAD began 18 scans and 40 guesses with the bonds half made, and refined the lowest, which it also tried at 24 other places. Another learned potential climbed from 32 copies of the lowest tops. DFT tried 2 of the lowest paths, and a lower one may exist. Moves between sites and conformers are taken to be faster than the step. One calculator jumped between all these structures, which is the likely cause of any warning on its trajectory's energy.", "known_errors": ["Against 15 barriers of small molecules on Ru, Rh, Ir and NiAl, derived from measurements (three are those of functionals that match molecular beams, one of them RPBE), the mean absolute error was 0.41 eV (46% of the mean size) in rev-vdW-DF2, 0.50 (55%) in r²SCAN+rVV10, 0.35 (39%) in optB88-vdW and 0.16 (18%) in RPBE. On average rev-vdW-DF2 put the 7 from the gas 0.56 eV (77%) too low, the 5 splittings on the surface 0.29 eV (31%) too low and the 3 recombinations 0.28 eV (22%) too high. In rev-vdW-DF2, 29 differences between them of over 0.2 eV (0.87 on average) were 58% off, and 86% had the right sign. So rev-vdW-DF2 missed our pass mark (0.2 eV and 25%, with differences under 50% off and 85% right in sign). RPBE met it. Trends between faces are barely tested. No measured case had a halogen, a precursor or a large ligand, or was on Mo or a silicide.", "A random 162 steps were searched again on PET-MAD alone, about three times as hard and from another seed. In rev-vdW-DF2 its top was over 0.1 eV lower (about 14% of a typical barrier) in 24, and that much higher in 11. Only 10 of the lower ones were converged saddles that lead to the products, and those were at most 0.5 eV lower.", "As a test of the program alone, VASP made r²SCAN+rVV10 single points on the same structures for 1099 steps of smaller fragments without spin. Its barriers differed from our DFT code's by a mean 0.004 eV (0.6% of their mean size), and by at most 0.03."], "outcome": "The top is a saddle that was converged on DFT's forces, with a negative curvature along its mode. DFT relaxations from its two sides gave the structures before and after it. Those could stop at 0.05 eV/Å, so either may be a shelf and no true minimum.", "top_above_the_reactants_eV": {"rev-vdW-DF2": 0.37, "r²SCAN+rVV10": 0.4, "optB88-vdW": 0.39, "RPBE": 0.55, "range": "0.18 eV, 42% of their mean size (0.03 eV without RPBE)"}, "reaction_energy_eV": {"rev-vdW-DF2": -0.62, "r²SCAN+rVV10": -0.69, "optB88-vdW": -0.61, "RPBE": -0.41, "range": "0.28 eV, 48% of their mean size (0.08 eV without RPBE)", "signs": "agree"}, "rates": {"about": "By transition-state theory, at kT/h over the highest in free energy of the top and the two sides, with no tunnelling, diffusion or count of equivalent paths. Where two fragments meet, a constant is per site, and is to be multiplied by both coverages. The adsorbate's atoms vibrate harmonically on a rigid slab, with imaginary modes and those under 50 cm⁻¹ raised to that, which understates the entropy of what is loosely bound.", "°C": [200, 300, 400], "forward": {"rev-vdW-DF2_zero_point_change_to_the_top_eV": -0.15, "rev-vdW-DF2_prefactor_over_the_top_at_300_°C_per_s": "6.1e+12", "log10_rate_constant_per_s": {"rev-vdW-DF2": [10.4, 10.9, 11.2], "r²SCAN+rVV10": [10.1, 10.6, 11.0], "optB88-vdW": [10.2, 10.7, 11.1], "RPBE": [8.5, 9.3, 9.8], "range": [1.9, 1.6, 1.4], "range_without_RPBE": [0.3, 0.3, 0.2]}}, "backward": {"rev-vdW-DF2_zero_point_change_to_the_top_eV": -0.04, "rev-vdW-DF2_prefactor_over_the_top_at_300_°C_per_s": "9.6e+12", "log10_rate_constant_per_s": {"rev-vdW-DF2": [2.9, 4.7, 6.0], "r²SCAN+rVV10": [1.8, 3.8, 5.2], "optB88-vdW": [2.7, 4.6, 5.9], "RPBE": [3.1, 4.9, 6.1], "range": [1.3, 1.1, 0.9], "range_without_RPBE": [1.1, 0.9, 0.8]}}}, "in_rev-vdW-DF2": {"apart": {"CH2CH*": "C to 2 Al and 2 Ti; H to 1 Ti; C to 1 Al", "C2H2*": "C to 2 Al and 1 Ti; C to 2 Al and 2 Ti", "H*": "H to 1 Al and 2 Ti"}, "along_the_path": {"before": {"eV_against_the_top_on_the_structures_mesh": -0.34, "parting_C3–H5_Å": 1.16, "bonded": "C to 2 Al and 1 Ti; C to 1 Al and 2 Ti; H to 1 Ti"}, "top": {"eV_against_the_top_on_the_structures_mesh": 0.0, "parting_C3–H5_Å": 1.63, "bonded": "C to 2 Al and 1 Ti; C to 1 Al and 2 Ti; H to 1 Al and 1 Ti"}, "after": {"eV_against_the_top_on_the_structures_mesh": -0.91, "parting_C3–H5_Å": 2.88, "bonded": "C to 2 Al and 1 Ti; C to 2 Al and 2 Ti; H to 1 Al and 2 Ti"}}, "at_the_top": {"bonds_to_the_slab_Å": {"C1–Al(s)": [2.0, 2.13], "C1–Ti(s)": [2.35], "C3–Ti(s)": [2.18, 2.32], "C3–Al(s)": [2.26], "H5–Ti(s)": [1.85], "H5–Al(s)": [1.97]}, "own_bonds_Å": {"C1–H2": 1.1, "C1–C3": 1.49, "C3–H4": 1.11}, "bader_charge_e": -2.61, "bader_charges_e": {"C1": -1.3, "H2": 0.02, "C3": -0.87, "H4": 0.02, "H5": -0.48}, "work_function_eV": {"clean": 4.29, "with_it": 4.01}, "d_band_centre_of_the_bonded_atoms_when_clean_eV": 1.13, "largest_move_of_a_slab_atom_Å": 0.66, "wavenumbers_cm-1": "836i 266 310 346 466 493 644 787 857 974 1036 1148 1350 2871 2938", "structure_Å": "C1 0.00 0.00 0.87; H2 0.12 0.47 1.86; C3 1.05 -1.02 0.58; H4 1.50 -1.36 1.53; H5 0.33 -2.47 0.45; Ti(s) 1.14 0.29 -1.16; Al(s) -1.56 -1.10 0.28; Al(s) -0.95 1.67 -0.05; Ti(s) 1.09 -2.45 -1.24; Al(s) 3.24 -1.03 0.04; Al(s) -1.00 -3.86 -0.02"}}, "run_times": ["a search for a fragment's poses with the learned potential PET-MAD (89 atoms): 190 s on 16 vCPUs (AMD EPYC).", "a search for a step's saddles with the learned potential PET-MAD (89 atoms): 703 s on 16 vCPUs (AMD EPYC).", "rev-vdW-DF2 search for a saddle and its ends in our DFT code, with the learned potential PET-MAD choosing the steps (89 atoms): 512 s on 16 vCPUs (AMD EPYC).", "rev-vdW-DF2 relaxation of a slab in our DFT code (84 atoms): 24 s on 16 vCPUs (AMD EPYC).", "rev-vdW-DF2 single point on a slab in our DFT code, with a search for lower electronic states, 3 runs (84 to 89 atoms): 22 to 260 s each on 16 vCPUs (AMD EPYC).", "r²SCAN+rVV10 single point on a slab in our DFT code, with a search for lower electronic states, 2 runs (84 to 89 atoms): 85 to 372 s each on 16 vCPUs (AMD EPYC, Intel Xeon).", "optB88-vdW single point on a slab in our DFT code, with a search for lower electronic states, 2 runs (84 to 89 atoms): 35 to 46 s each on 16 vCPUs (AMD EPYC).", "RPBE single point on a slab in our DFT code, with a search for lower electronic states, 2 runs (84 to 89 atoms): 26 to 35 s each on 16 vCPUs (AMD EPYC).", "searches for saddles and their ends with a learned potential, and not DFT (89 atoms): 22 s on one shared H100.", "rev-vdW-DF2 force constants of an adsorbate by finite differences in our DFT code (89 atoms): 1,389 s on 16 vCPUs (Intel Xeon)."]}